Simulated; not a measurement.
{"formula": "C15H11CrNO3", "space_group": "P-1", "property": "orbital make-up of the electronic states", "method": {"name": "r²SCAN+rVV10, with Löwdin's projections of the states", "program": "our DFT code", "known_error": "In our tests on 61 crystals, our DFT code and VASP agreed within 0.05 eV on a centre and 1 point on a share nine times in ten, but another choice of orbitals often changes a share by 10 to 60% of itself, and typically moves a centre by 0.1 eV, or by 0.3 for an early metal's d and 0.7 for a metal's p."}, "notes": ["Our DFT code projects the states on free atoms' orbitals, made orthogonal by Löwdin's method, and our own script averages over energy, so counts and shares are approximate.", "A shell's centre is the mean energy of the middle 80% of its filled states, over all its element's atoms, and its marks are the means around their 10% and 90% points. Its count includes its share of the bonds, so a formally empty shell has one too.", "Energies are from the valence-band top, and states are counted down to −12 eV. A shell may have gaps between its marks, so its centre is a mean and needn't be a level. Weight in a distant band can pull a mark far out, and the centre too.", "The shares of the highest filled and the lowest empty state are means over any states that are degenerate with them. Those within 0.3 eV can differ, since a flatter band nearby can outweigh that state.", "The rest of the states lies in shells that aren't named, such as most elements' outer s, or in no orbital, as between the atoms. Most metals' empty p shells aren't projected on, so their neighbours' counts and shares take in part of that weight.", "The remaining notes are on the crystal's structure and ground state.", "In a crystal of molecules, the gap in r²SCAN+rVV10 was typically 35 to 45% narrower than by G₀W₀ in our tests."], "caution": "Some of these results are doubtful; see the notes after them.", "structure": {"cell": {"a": 7.888, "b": 8.094, "c": 11.495, "alpha": 101.82, "beta": 96.19, "gamma": 117.25}, "sites": [["N", "2i", 0.205, 0.4236, 0.4554], ["H", "2i", 0.0451, 0.4134, 0.9443], ["H", "2i", 0.075, 0.4693, 0.3091], ["H", "2i", 0.085, -0.0194, 0.5865], ["H", "2i", 0.1656, 0.157, 0.3003], ["H", "2i", 0.1961, 0.9394, 0.1222], ["H", "2i", 0.2063, 0.8204, 0.4073], ["H", "2i", 0.2984, 0.5531, 0.8305], ["H", "2i", 0.3559, 0.2541, 0.5547], ["H", "2i", 0.4187, 0.9684, 0.6209], ["H", "2i", 0.492, 0.7567, 0.7219], ["H", "2i", 0.504, 0.4495, 0.6879], ["Cr", "2i", 0.2166, 0.1632, 0.859], ["C", "2i", 0.0492, 0.3202, 0.8639], ["C", "2i", 0.0705, 1.0013, 0.2726], ["C", "2i", 0.0871, 0.88, 0.1734], ["C", "2i", 0.0741, 0.0778, 0.6616], ["C", "2i", 0.1672, 0.5381, 0.4012], ["C", "2i", 0.1877, 0.9324, 0.8723], ["C", "2i", 0.1942, 0.3996, 0.7997], ["C", "2i", 0.2071, 0.2788, 0.6969], ["C", "2i", 0.2406, 0.7346, 0.4562], ["C", "2i", 0.2746, 0.2464, 0.024], ["C", "2i", 0.3202, 0.5025, 0.5681], ["C", "2i", 0.3582, 0.8157, 0.5739], ["C", "2i", 0.359, 0.368, 0.6263], ["C", "2i", 0.399, 0.6982, 0.6308], ["C", "2i", 0.4753, 0.2464, 0.8649], ["O", "2i", 0.1704, 0.7867, 0.8842], ["O", "2i", 0.3104, 0.2975, 0.1302], ["O", "2i", 0.3602, 0.7023, 0.1315]], "relaxed_in": "r²SCAN+rVV10", "starting_structure": "a measured one from the Crystallography Open Database"}, "values": {"filled_shells": {"N 2p": {"electrons_per_atom": 3.6, "centre_eV": -3.94, "lower_mark_eV": -10.0, "upper_mark_eV": -1.3}, "H 1s": {"electrons_per_atom": 0.7, "centre_eV": -6.39, "lower_mark_eV": -10.4, "upper_mark_eV": -3.8}, "Cr 3d": {"electrons_per_atom": 5.3, "centre_eV": -1.34, "lower_mark_eV": -5.8, "upper_mark_eV": 0.0}, "C 2p": {"electrons_per_atom": 2.7, "centre_eV": -5.52, "lower_mark_eV": -9.7, "upper_mark_eV": -2.1}, "O 2p": {"electrons_per_atom": 4.5, "centre_eV": -5.97, "lower_mark_eV": -8.8, "upper_mark_eV": -2.7}}, "shares_within_0.3_eV_of_the_valence_band_top_percent": {"Cr 3d": 58, "C 2p": 21, "O 2p": 19, "the rest": 2}, "shares_within_0.3_eV_of_the_conduction_band_bottom_percent": {"C 2p": 75, "N 2p": 12, "Cr 3d": 3, "H 1s": 2, "O 2p": 2, "the rest": 6}, "shares_of_the_highest_filled_state_percent": {"Cr 3d": 58, "C 2p": 24, "O 2p": 16, "the rest": 2}, "shares_of_the_lowest_empty_state_percent": {"C 2p": 69, "N 2p": 20, "Cr 3d": 2, "H 1s": 1, "O 2p": 1, "the rest": 6}}, "ground_state": {"method": "r²SCAN+rVV10", "program": "our DFT code", "energy_above_hull_meV_per_atom": 288, "magnetic_order": "none"}, "notes_on_the_results": {"notes": ["What a shell has below the lowest energy that is counted, as in the 2s bands of N, O and F, is left out, so its count can be short. That limit may run through a band here, so the marks and centres of H 1s may depend on it."]}, "run_times": {"this_property": ["Our DFT code, r²SCAN+rVV10 single point with density of states (62 atoms, 48 k-points, 320-point k-mesh for the density of states): 9.9 min on 16 vCPUs (Intel Xeon)."]}}